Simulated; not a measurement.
{"reaction": "TiCp2Me2 + HF → TiCpMe2F + CpH", "what": "Exchange of Cp in bis(cyclopentadienyl)dimethyltitanium with HF, in the gas", "ligands": {"Cp": "cyclopentadienyl", "Me": "methyl"}, "about": "Each species is calculated as one uncharged molecule in vacuum, in its lowest form found, whatever its form in a real solid, liquid or vapour. Molecules are chosen to fill series, and some have never been made.", "series": ["Exchange of Cp in MCp2Me2 with HF, in the gas", "Exchange of Cp in TiCp2Me2 with a co-reactant, in the gas"], "method": {"program": "The DFT code, in Gaussian basis sets, with all electrons and scalar relativity (X2C).", "structures": "Shapes, conformers and spins were searched with the learned potential OrbMol-v2. The lowest few of each spin were then relaxed in PBE0-D3(BJ), which also gave the harmonic vibrations. That used x2c-TZVPPall on C and H, and the energies' basis on other atoms.", "energies": "Single points on those structures, each with a search for lower electronic states, in x2c-TZVPPall (quadruple zeta from K on) with added diffuse functions, and with no counterpoise correction. Open shells are unrestricted, and so is a singlet where that lowers it. Each species has the spin that is lowest in ωB97M-V, which is the main method. ωB97M(2) is a double hybrid.", "CCSD(T)": "On restricted Hartree–Fock orbitals, in x2c-TZVPPall, plus MP2's change on going to x2c-QZVPPall with added diffuse functions. Hf to Hg instead have cc-pwCVTZ-PP and cc-pwCVQZ-PP, with core potentials. The valence is correlated, with any shells just under it, and the rest is frozen. It isn't extrapolated to a complete basis.", "thermal_terms": "An ideal gas at 1 bar, of rigid rotors with PBE0-D3(BJ)'s unscaled harmonic vibrations. The entropy of modes under about 100 cm⁻¹ is damped by Grimme's formula. Only one conformer counts, so entropies and free energies of floppy molecules are rough. All the methods share these terms, and the spin–orbit shift.", "charges_and_bond_orders": "Intrinsic charges and spin populations come from the DFT code's own form of intrinsic atomic orbitals, and bond orders are Wiberg–Mayer indices in similar orbitals.", "spin_orbit_coupling": "Only degenerate radicals' first-order lowering is counted, from their PBE0 orbitals, or for a free atom from the DFT code's built-in PBE atom."}, "check_against_measurements": "This reaction counts as unchecked, as the check had too few cases like it. On 30 measured exchange enthalpies (nearly all the mean, per ligand, of replacing all of a centre's halides, methyls or hydrides with HF or water), ωB97M-V is off by a mean of 5 kJ/mol (11%), and passes the marks that were set beforehand.", "check_of_the_search": "Of 139 random reactions that were searched again, with 2.5 times the effort and other random starts, 0 of 263 species and 2 of 32 saddles came out over 4 kJ/mol lower. The largest fall in a barrier was 41 kJ/mol (13%). The reaction enthalpies moved by a mean of 0.1 kJ/mol (0.04%). That leaves out 1 whose repeat hadn't ended.", "products_less_reactants": {"enthalpy_at_298_K_kJ_per_mol": {"ωB97M-V": -42.8, "PBE0-D3(BJ)": -39.4, "r²SCAN-D4": -53.7, "ωB97M(2)": -20.1, "CCSD(T)": -21.6}, "agreement": "The 5 values agree on its sign. They span 34 kJ/mol, or 78% of ωB97M-V's.", "its_parts_kJ_per_mol": {"ωB97M-V electronic energy": -37.4, "spin–orbit shift": 0.0, "PBE0-D3(BJ) zero-point energy": -4.4, "heating to 298 K": -1.0}, "PBE0-D3(BJ)_entropy_at_298_K_J_per_mol_K": 64, "ωB97M-V_Gibbs_energy_at_1_bar_kJ_per_mol": {"298 K": -62, "500 K": -75, "700 K": -87}, "D3(BJ)_dispersion's_part_of_PBE0's_value_kJ_per_mol": 24.0}, "barrier": {"path": "One step, in the reactant's spin, in which one molecule of the co-reactant binds to the centre, and passes a hydrogen to the leaving ligand's donor atom. No other mechanism was searched, and one may be faster. Any complex of the two reactants isn't calculated here. Where a Lewis acid meets a base such as NH3 or H2O, the barrier from their complex can be higher by 100 kJ/mol or more.", "search": "It's the lowest found in 24 tries with the learned potential OrbMol-v2, refined in PBE0-D3(BJ). Only the potential's own saddle, which lies close by, was followed downhill to both sides.", "check_against_measurements": "This kind of step is unchecked, as the check had no such case. A check on 9 measured activation energies (of β-hydride elimination from alkyls of B, Al and Ga, and of the decay of SiH4, Si2H6 and GeH4) missed its marks, as only 5 gave a saddle in PBE0. With ωB97M-V added for such saddles, 9 of the same cases give one, and ωB97M-V is off by a mean of 10 kJ/mol (6.3%), and most on Si2H6, whose saddle lies under its products. Its changes between like molecules are 83% off, and too few are clear for a verdict.", "from_the_separate_reactants_to_the_saddle_without_tunnelling": {"enthalpy_at_298_K_kJ_per_mol": {"ωB97M-V": 69.1, "PBE0-D3(BJ)": 63.0, "r²SCAN-D4": 46.5, "ωB97M(2)": 87.8, "CCSD(T)": 85.8}, "agreement": "The 5 values agree on its sign. They span 41 kJ/mol, or 60% of ωB97M-V's.", "its_parts_kJ_per_mol": {"ωB97M-V electronic energy": 82.4, "spin–orbit shift": 0.0, "PBE0-D3(BJ) zero-point energy": -9.3, "heating to 298 K": -4.1}, "PBE0-D3(BJ)_entropy_at_298_K_J_per_mol_K": -134, "ωB97M-V_Gibbs_energy_at_1_bar_kJ_per_mol": {"298 K": 109, "500 K": 137, "700 K": 165}, "D3(BJ)_dispersion's_part_of_PBE0's_value_kJ_per_mol": -4.8}, "saddle_in_PBE0-D3(BJ)": {"imaginary_wavenumber_cm⁻¹": 743, "breaking": [{"bond": "F–H", "length_Å": 1.141, "order": 0.4}, {"bond": "Ti–C", "length_Å": 3.635, "order": 0.04}], "forming": [{"bond": "C–H", "length_Å": 1.431, "order": 0.32}, {"bond": "Ti–F", "length_Å": 2.022, "order": 0.34}], "moving_hydrogen's_intrinsic_charge_e": 0.39, "centre's_intrinsic_charge_e": 1.41, "atoms_Å": "Ti 0.000 0.000 0.000; C 2.117 -1.022 -0.105; C 1.260 -1.740 -0.965; C 0.261 -2.348 -0.179; C 0.494 -2.004 1.162; C 1.638 -1.182 1.211; H 2.976 -0.445 -0.403; H 1.341 -1.795 -2.040; H -0.577 -2.919 -0.547; H -0.131 -2.267 2.001; H 2.055 -0.732 2.097; C -2.902 -0.118 -2.185; C -1.618 -0.599 -2.547; C -0.704 0.445 -2.377; C -1.440 1.625 -2.022; C -2.771 1.291 -1.932; H -3.833 -0.648 -2.329; H -1.385 -1.613 -2.838; H 0.333 0.421 -2.683; H -1.016 2.602 -1.856; H -3.575 1.946 -1.632; C -0.330 0.901 1.859; H 0.552 1.283 2.370; H -0.981 1.740 1.586; H -0.885 0.235 2.524; C 1.257 1.667 -0.380; H 0.626 2.557 -0.313; H 2.041 1.752 0.375; H 1.731 1.653 -1.366; F -1.969 -0.424 0.176; H -2.502 -0.349 -0.830"}}, "rates": {"method": "Transition-state theory for this one path, with no tunnelling or recrossing, for a free precursor molecule in 100 Pa of the co-reactant. It's capped where the step or its reverse would outrun the collisions of hard spheres 5 Å across. Where the two bind by over about 90 kJ/mol, most of the precursor can be held as their complex, and reacts more slowly than this. It's the forward rate alone, in the high-pressure limit, so a small molecule at a reactor's pressure can be far slower, and a surface far faster. The rates aren't checked against measurements, and an error of 10 kJ/mol changes one 8-fold at 300 °C. The methods share their entropies, whose error can be tenfold too, and isn't in the spread.", "200 °C": {"log10_of_the_rate_per_s": {"ωB97M-V": -4.7, "PBE0-D3(BJ)": -4.0, "r²SCAN-D4": -2.2, "ωB97M(2)": -6.8, "CCSD(T)": -6.6}, "spread_across_methods_in_powers_of_ten": 4.6, "in_ωB97M-V": {"set_by": "the saddle", "ΔH_kJ_per_mol": 69, "log10_of_the_prefactor_of_exp(−ΔH/RT)_per_s": 2.9}}, "300 °C": {"log10_of_the_rate_per_s": {"ωB97M-V": -3.3, "PBE0-D3(BJ)": -2.8, "r²SCAN-D4": -1.3, "ωB97M(2)": -5.0, "CCSD(T)": -4.9}, "spread_across_methods_in_powers_of_ten": 3.8, "in_ωB97M-V": {"set_by": "the saddle", "ΔH_kJ_per_mol": 69, "log10_of_the_prefactor_of_exp(−ΔH/RT)_per_s": 3.0}}, "400 °C": {"log10_of_the_rate_per_s": {"ωB97M-V": -2.4, "PBE0-D3(BJ)": -1.9, "r²SCAN-D4": -0.6, "ωB97M(2)": -3.8, "CCSD(T)": -3.6}, "spread_across_methods_in_powers_of_ten": 3.2, "in_ωB97M-V": {"set_by": "the saddle", "ΔH_kJ_per_mol": 70, "log10_of_the_prefactor_of_exp(−ΔH/RT)_per_s": 3.1}}}, "species": [{"species": "TiCp2Me2", "name": "bis(cyclopentadienyl)dimethyltitanium", "formula": "C12H16Ti", "spin": "singlet", "starts_relaxed": {"by the learned potential": 32, "by DFT, until clearly higher": 1}, "in_PBE0-D3(BJ)": {"bonds_to_the_centre": [{"ligand": "Cp", "count": 2, "binds": "by 5 of its 5 possible donor atoms", "distances_Å": {"Ti–C": [2.365, 2.377, 2.396, 2.401, 2.41]}, "sum_of_those_bonds'_orders": 1.2, "ligand's_intrinsic_charge_e": -0.28}, {"ligand": "Me", "count": 2, "distances_Å": {"Ti–C": 2.148}, "bond_order": 0.8, "relaxed_force_constant_N_per_m": 155, "ligand's_intrinsic_charge_e": -0.35}], "angles_degrees": {"C–Ti–C": [92], "C–Ti–Cp": [105, 106], "Cp–Ti–Cp": [135]}, "centre's_charge_e": {"intrinsic": 1.25, "Bader": 1.82}, "dipole_moment_D": 1.71, "highest_filled_level_eV": -6.64, "orbital_gap_eV": 5.25, "zero_point_energy_kJ_per_mol": 635.1, "entropy_at_298_K_J_per_mol_K": 463, "strongest_harmonic_infrared_bands_[cm⁻¹,km/mol]": [[836, 298], [1048, 38], [3027, 48], [3111, 31], [3129, 55]], "atoms_Å": "Ti 0.000 0.000 0.000; C 2.167 -1.033 0.050; C 1.310 -1.856 -0.700; C 0.302 -2.339 0.166; C 0.554 -1.825 1.451; C 1.698 -1.013 1.378; H 3.016 -0.487 -0.329; H 1.402 -2.078 -1.750; H -0.505 -3.001 -0.103; H -0.042 -2.000 2.331; H 2.116 -0.437 2.187; C -2.225 0.127 -0.894; C -1.474 -0.725 -1.720; C -0.451 0.043 -2.321; C -0.589 1.371 -1.875; C -1.677 1.420 -0.989; H -3.057 -0.163 -0.271; H -1.644 -1.779 -1.867; H 0.293 -0.317 -3.014; H 0.046 2.199 -2.144; H -2.006 2.288 -0.441; C -1.099 0.434 1.794; H -0.414 0.478 2.644; H -1.600 1.400 1.703; H -1.861 -0.319 2.014; C 1.241 1.737 0.239; H 0.617 2.633 0.272; H 1.805 1.672 1.171; H 1.959 1.858 -0.578"}}, {"species": "HF", "name": "hydrogen fluoride", "formula": "HF", "smiles": "F", "spin": "singlet"}, {"species": "TiCpMe2F", "name": "(cyclopentadienyl)fluorodimethyltitanium", "formula": "C7H11FTi", "spin": "singlet", "starts_relaxed": {"by the learned potential": 24, "by DFT, until clearly higher": 2}, "in_PBE0-D3(BJ)": {"bonds_to_the_centre": [{"ligand": "Cp", "count": 1, "binds": "by 5 of its 5 possible donor atoms", "distances_Å": {"Ti–C": [2.338, 2.338, 2.382, 2.382, 2.413]}, "sum_of_those_bonds'_orders": 1.16, "ligand's_intrinsic_charge_e": -0.29}, {"ligand": "Me", "count": 2, "distances_Å": {"Ti–C": 2.079}, "bond_order": 0.86, "relaxed_force_constant_N_per_m": 186, "ligand's_intrinsic_charge_e": -0.34}, {"ligand": "F", "count": 1, "distances_Å": {"Ti–F": 1.775}, "bond_order": 0.84, "relaxed_force_constant_N_per_m": 390, "ligand's_intrinsic_charge_e": -0.49}], "angles_degrees": {"C–Ti–C": [101], "C–Ti–Cp": [112], "C–Ti–F": [104], "Cp–Ti–F": [122]}, "centre's_charge_e": {"intrinsic": 1.46, "Bader": 2.02}, "dipole_moment_D": 2.14, "highest_filled_level_eV": -7.53, "orbital_gap_eV": 5.89, "zero_point_energy_kJ_per_mol": 411.7, "entropy_at_298_K_J_per_mol_K": 428, "strongest_harmonic_infrared_bands_[cm⁻¹,km/mol]": [[535, 54], [545, 64], [729, 126], [837, 173], [1047, 27]], "atoms_Å": "Ti 0.000 0.000 0.000; C -1.963 -0.348 1.303; C -2.333 0.151 0.036; C -1.824 1.460 -0.081; C -1.141 1.770 1.114; C -1.234 0.655 1.968; H -2.182 -1.332 1.687; H -2.867 -0.390 -0.730; H -1.904 2.093 -0.952; H -0.622 2.690 1.328; H -0.773 0.563 2.939; C 1.672 1.139 0.478; H 2.507 0.580 0.039; H 1.841 1.252 1.550; H 1.645 2.131 0.019; C 0.527 -1.852 0.783; H 0.641 -1.866 1.869; H -0.174 -2.639 0.492; H 1.497 -2.067 0.319; F 0.124 -0.223 -1.756"}}, {"species": "CpH", "name": "cyclopentadiene", "formula": "C5H6", "smiles": "C1=CCC=C1", "spin": "singlet"}], "run_times": ["search over shapes, conformers and spins, with the learned potential OrbMol-v2, 4 runs (2 to 29 atoms): 10 to 211 s each on 4 vCPUs (AMD EPYC, Intel Xeon).", "PBE0-D3(BJ) relaxations and vibrations, in the DFT code (29 atoms): 132 s on 16 vCPUs (AMD EPYC).", "single points in four functionals, with PBE0's charges and bond orders, in the DFT code, 2 runs (29 to 31 atoms): 183 to 397 s each on 16 vCPUs (AMD EPYC).", "PBE0-D3(BJ) relaxations and vibrations, in the DFT code, 2 runs (2 to 11 atoms): 4 to 23 s each on 4 vCPUs (AMD EPYC).", "single points in four functionals, with PBE0's charges and bond orders, in the DFT code, 2 runs (2 to 11 atoms): 9 to 40 s each on 4 vCPUs (AMD EPYC).", "PBE0-D3(BJ) relaxations and vibrations, in the DFT code (20 atoms): 235 s on 8 vCPUs (AMD EPYC).", "single points in four functionals, with PBE0's charges and bond orders, in the DFT code (20 atoms): 155 s on 8 vCPUs (AMD EPYC).", "CCSD(T) in a triple-zeta basis, and MP2 in a quadruple-zeta one, in the DFT code (29 atoms): 60 s on one H200.", "CCSD(T) in a triple-zeta basis, and MP2 in a quadruple-zeta one, in the DFT code (2 atoms): 3 s on 4 vCPUs (AMD EPYC).", "CCSD(T) in a triple-zeta basis, and MP2 in a quadruple-zeta one, in the DFT code (20 atoms): 420 s on 32 vCPUs (AMD EPYC).", "CCSD(T) in a triple-zeta basis, and MP2 in a quadruple-zeta one, in the DFT code (11 atoms): 24 s on 8 vCPUs (AMD EPYC).", "search for the saddle point, with the learned potential OrbMol-v2 (31 atoms): 939 s on 4 vCPUs (AMD EPYC).", "PBE0-D3(BJ) saddle search and vibrations, in the DFT code (31 atoms): 241 s on 16 vCPUs (AMD EPYC).", "CCSD(T) in a triple-zeta basis, and MP2 in a quadruple-zeta one, in the DFT code (31 atoms): 112 s on one H100."]}